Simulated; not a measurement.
{"formula": "Mg3ZnTe4", "space_group": "P-43m", "property": "point defect", "of": {"defect": "V on Mg's site"}, "method": {"name": "r²SCAN+rVV10 supercell at one k-point, searched from several starting structures in PBEsol, corrected for its size, and set against HSE06's band edges", "program": "VASP 6.6.1, with our DFT code for the band edges and the permittivity, and pydefect 0.10.1 for the correction", "known_error": "Twenty-nine levels of Ti to Cu, nearly all in tetrahedral semiconductors, were 0.2 eV from measured ones on average, but both in gaps of over 3.5 eV were 0.8 too high; formation energies were 0.5 eV off for Schottky and Frenkel pairs, nearly all in halides, and a like calculation of neutral oxygen vacancies was 0.8 eV off."}, "notes": ["Charges from +3 to −3 were calculated, in a supercell of 48 atoms whose images lie 11.0 Å apart. There, at one k-point, VASP relaxed 34 defect structures with PBEsol, and then, with r²SCAN+rVV10, the best at each charge that the defect held. A relaxation stops, often at its first step in the second functional, once it is predicted to gain under 4 meV more in the first or 8 meV in the second, and that gain is counted. One that runs out of steps may have up to 50 meV left. The size correction (after Kumagai and Oba) uses a static permittivity of 8.0.", "Where V has a partly filled d or f shell, its levels are less sure, since r²SCAN misplaces such a shell.", "The remaining notes are on the crystal's structure and ground state.", "The gap in r²SCAN+rVV10 is typically 20 to 30% too narrow, by our tests.", "With spin–orbit coupling a gap in r²SCAN+rVV10 is usually too narrow, so it needn't be nearer the real one than the gap without."], "caution": "Some of these results are doubtful; see the notes after them.", "structure": {"cell": {"a": 6.351}, "sites": [["Mg", "3c", 0, 0.5, 0.5], ["Zn", "1a", 0, 0, 0], ["Te", "4e", 0.242, 0.242, 0.242]], "relaxed_in": "r²SCAN+rVV10", "starting_structure": "a calculated one from the Alexandria database"}, "values": {"host_band_gap_eV": 2.82, "stable_charges": [1, 0, -1], "transition_levels": [{"charges": "+1/0", "above_valence_band_eV": 1.21, "below_conduction_band_eV": 1.61}, {"charges": "0/-1", "above_valence_band_eV": 2.72, "below_conduction_band_eV": 0.1}], "formation_energy_with_fermi_level_at_valence_band_top_eV": {"+3": 0.91, "+2": 0.25, "+1": -0.02, "0": 1.19, "-1": 3.91, "-2": 7.43}, "formation_energy_with_fermi_level_in_mid_gap_eV": 1.19, "growth_for_these_energies": {"favours_the_defect": "most", "chemical_potentials_from_elements_at_0_K_eV": {"V": -0.25, "Mg": -1.04}, "in_equilibrium_with": ["the phases into which the crystal would decompose, in its place", "solid ZnTe from the Materials Project", "solid VTe from the Materials Project"]}, "unpaired_electrons": {"+1": 2, "0": 3, "-1": 4}, "capture_of_a_carrier": {"charge_before": 1, "captures": "electron", "zero_phonon_line_eV": 1.61, "relaxation_energy_eV": 0.3, "mean_phonon_energy_meV": 22, "huang_rhys_factor": 13.7, "classical_barrier_to_nonradiative_capture_eV": 1.46, "emission_peak_if_radiative_eV": 1.31, "emission_width_at_300_K_eV": 0.3}}, "ground_state": {"method": "r²SCAN+rVV10", "program": "our DFT code", "energy_above_hull_meV_per_atom": 15, "magnetic_order": "none"}, "notes_on_the_results": {"notes": ["Aligned by the mean electrostatic potential, HSE06's valence-band top lies 0.27 eV below r²SCAN+rVV10's, and its conduction-band bottom 0.15 eV above r²SCAN+rVV10's, whose gap is 2.40 eV with the supercell's settings. These values leave out spin–orbit coupling, which narrows the ground state's gap by 0.26 eV. Unless it is said below, a deep level stays put while those edges move, so its depth changes by that edge's shift.", "At a charge of +1, with two unpaired electrons and 89% of the atoms' spin on one V, it has 4 Te at 2.68 Å, where Mg had 4 Te at 2.78 Å. At a charge of 0, with three unpaired electrons and 94% of the atoms' spin on one V, it has 4 Te at 2.76 Å, where Mg had 4 Te at 2.78 Å. At a charge of −1, with four unpaired electrons and 91% of the atoms' spin on one V, it has 4 Te at 2.74 to 2.80 Å, where Mg had 4 Te at 2.78 Å.", "These energies put the crystal 15 meV per atom above its competing phases, which is within the functional's error, so the chemical potentials are those at which those phases coexist.", "At a charge of +1 the defect can capture an electron from the conduction-band bottom, which frees 1.61 eV. The atoms then move, by 3.7 amu^½ Å in mass-weighted distance, and give 0.30 eV to phonons, so the emission peaks at 1.31 eV. Of that relaxation, 0.09 eV is the correction for the cell's size, mostly for the ions' polarisation beyond it. The motion and its forces are only those within the cell. By the forces that set off that motion, the phonons' mean energy is 22 meV, and so the Huang–Rhys factor is 14. That makes the band 0.19 eV wide at half its height in the cold, and 0.30 eV at 300 K. The two states' parabolas cross 1.5 eV up, which is the classical barrier to capture without light. Any error in HSE06's gap passes into these energies. Stiff modes rule the phonons' mean energy, so the Huang–Rhys factor is a lower bound. This isn't the light of a transition within V's own d or f shells, which wasn't calculated. In our tests in GaN, this method's emission peaks were 0.15 to 0.9 eV too low.", "With the Fermi level at the valence-band top, the formation energy is 13.36 eV at a charge of −3. By these runs that charge is never stable, and in a larger cell the defect may not keep it.", "With the Fermi level less than 0.02 eV above the valence-band top its energy is below zero, so it would form until it had pushed the Fermi level back.", "At a charge of −2, where it isn't stable, the last carriers may be the band's own, which only so small a cell holds near the defect. The size correction reaches 1.6 eV, so the energy at a charge of +3 is less sure. The level (0/−1) lies inside r²SCAN's own conduction band, and would leave the gap if it moved with that edge to HSE06's. The level (0/−1) lies so near the conduction-band bottom that the charge −1 may not be stable. Only the nearest neighbours are listed, so longer bonds may be left out. HSE06 often makes so wide a gap too narrow, by a few tenths of an eV or, in the widest, by over 2 eV, so levels may lie further from one edge or both than is given, and one just inside the true gap may be missed. The edges' error also passes into the formation energies of charged states, and of those with a shallow or localised carrier."]}, "run_times": {"this_property": ["Our DFT code, r²SCAN single point, 2 runs (8 atoms): 4 s (32 k-points) and 30 s (256 k-points) on 4 vCPUs (Intel Xeon).", "Our DFT code, r²SCAN single point with band energies, 3 runs (8 atoms): from 7 s (32 k-points, bands at 4 k-points) to 11 s (32 k-points, bands at 19 k-points) on 4 vCPUs (Intel Xeon), summing to 25 s.", "Our DFT code, HSE06 single point (8 atoms, 32 k-points): 23 s on 16 vCPUs (Intel Xeon).", "Our DFT code, r²SCAN DFPT Γ-point phonons, permittivity and Born charges with their ground state (8 atoms, 54 k-points, 96-point k-mesh for the field's response in a reduced basis): 14 min on 4 vCPUs (Intel Xeon).", "pydefect, finite-size charge corrections, 37 runs: 2 to 4 s each on 4 vCPUs (Intel Xeon), summing to 90 s.", "Its runs, timed or not, include those on the perfect crystal, and any on an element, but not those behind its hull of competing phases."]}}